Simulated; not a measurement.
{"material": "amorphous Hf₀.₆Si₀.₄O₂ on GaP", "family": "amorphous insulators on silicon, germanium and other cubic channels", "design": {"channel": "GaP", "host": "Hf", "guest": "Si", "share": 0.4, "nitrogen": 0}, "what": "one periodic stack of amorphous Hf₀.₆Si₀.₄O₂ and GaP(001), with two interfaces", "formula": "Ga48Hf24O92P40Si16", "method": "A stack is periodic, with two abrupt interfaces on GaP(001), and has no native oxide, interlayer, hydrogen or fixed charge. Both of the channel's faces end in Ga. The insulator has just enough extra anions to take the electrons of the faces' cut bonds. The insulator was melted and quenched between the faces by the learned potential PET-MAD, with every mass set to 25 u, under restraints that keep the channel whole, its back bonds free of anions, the anions apart and the film unpolarised. Then r²SCAN relaxed it for up to about eight steps at one k-point, with the channel's inner planes held, and lined up the two sides by the potentials at their atoms. The insulator's edges are medians over 6 cells of the glass alone, which PET-MAD quenched and r²SCAN relaxed. They are from PBE0 with 1/ε∞ of exact exchange, in one snapshot of PET-MAD's zero-point and 300 K vibrations. The channel's edges are HSE06's at r²SCAN's lattice, with the valence edge raised as spin–orbit coupling raises r²SCAN's. The code is our DFT code, but for the channel's lattice and spin–orbit shift and the glass's ε∞, which are VASP's.", "check_against_measurements": {"summary": "This method failed its check, against internal photoemission from one group on 12 channels and photoemission from seven groups on silicon. Between channels, a change in the insulator's conduction edge over the channel's valence edge was 0.68 eV off (root mean square), where 0.5 was allowed and predicting no change gives 0.70. A change of insulator was 0.69 eV off for electrons, against 0.64, and 0.87 for holes, against 0.92. Without silica, both were about twice as far off as predicting no change. Against internal photoemission, the conduction edges of insulators other than silica lay 0.5 eV too low on silicon, on average, and 0.5 eV too high on germanium. Barriers for holes were 0.7 eV too high on average, and Al₂O₃'s and HfO₂'s on silicon 0.9 to 2.3 eV too high. Nine of the alloy channels weren't compared, SiGe among them. The channel's gap, which the barrier for electrons subtracts, is unchecked, as are the density, the permittivity and the bonds.", "properties": {}}, "caveats": ["The potential feels no long-range field, and it sets where the ions near the interface end up, and so the interface's dipole. Melting eight pairs again in r²SCAN moved their mean barriers by up to 0.7 eV, and the standard errors leave that out.", "A stack has a gap if r²SCAN gives it over 0.3 eV at its one k-point. The others are averaged in, and the mean is unsound if they are the majority.", "By our own rule, a cell is partly crystallised if its cations' strongest Bragg peak is over half a perfect crystal's. Glassy ones have 0.15 to 0.4 of it, and some lie between.", "The hybrid's gaps of these glasses can miss those of real films by about 2 eV either way. Silica's is 9.9 eV against a measured 8.9 (Afanas'ev and Stesmans, 2000)."], "this_stack": {"electron_barrier_ev": 2.4, "hole_barrier_ev": 2.73, "r2scan_gap_at_one_k_point_ev": 2.181}, "mean_of_all_stacks": {"electron_barrier_ev": 2.236, "hole_barrier_ev": 2.903, "percent_with_a_gap": 100.0}, "partly_crystallised": false, "strongest_bragg_peak_of_the_cations": 0.256, "mean_atom_of_the_channel_faces": {"bonds_to_insulator_anions": 2.0, "bonds_to_insulator_cations": 0.0, "bonds_along_the_face": 0.0, "share_with_under_four_bonds": 0.062}, "largest_force_left_ev_angstrom": 0.078, "quench_ps": 13.8, "structure_from_learned_potential": {"lattice_angstrom": [[10.9, 0.0, 0.0], [0.0, 10.9, 0.0], [0.0, 0.0, 31.296]], "sites_fractional": [["Ga", 0.02, 0.0149, 0.4332], ["Ga", 0.2249, 0.2325, 0.4346], ["Ga", 0.9699, 0.442, 0.4437], ["Ga", 0.2755, 0.7745, 0.4409], ["Ga", 0.494, 0.0157, 0.446], ["Ga", 0.7511, 0.213, 0.4278], ["Ga", 0.5302, 0.5025, 0.4357], ["Ga", 0.7267, 0.7433, 0.4352], ["P", 0.1161, 0.3731, 0.3926], ["P", 0.3709, 0.1241, 0.3945], ["P", 0.1405, 0.8787, 0.3936], ["P", 0.3781, 0.621, 0.3971], ["P", 0.6291, 0.3623, 0.3906], ["P", 0.8893, 0.1173, 0.3849], ["P", 0.6171, 0.8848, 0.3927], ["P", 0.8781, 0.618, 0.4015], ["Ga", 0.0016, 0.2535, 0.3454], ["Ga", 0.2531, 0.0017, 0.3477], ["Ga", 0.0022, 0.748, 0.3529], ["Ga", 0.2498, 0.5029, 0.3507], ["Ga", 0.4953, 0.2488, 0.3485], ["Ga", 0.7484, 0.9954, 0.3475], ["Ga", 0.4981, 0.7504, 0.3501], ["Ga", 0.7546, 0.4996, 0.3505], ["P", 0.125, 0.125, 0.3048], ["P", 0.375, 0.375, 0.3048], ["P", 0.125, 0.625, 0.3048], ["P", 0.375, 0.875, 0.3048], ["P", 0.625, 0.125, 0.3048], ["P", 0.875, 0.375, 0.3048], ["P", 0.625, 0.625, 0.3048], ["P", 0.875, 0.875, 0.3048], ["Ga", 0.0, 0.0, 0.2612], ["Ga", 0.25, 0.25, 0.2612], ["Ga", 0.0, 0.5, 0.2612], ["Ga", 0.25, 0.75, 0.2612], ["Ga", 0.5, 0.0, 0.2612], ["Ga", 0.75, 0.25, 0.2612], ["Ga", 0.5, 0.5, 0.2612], ["Ga", 0.75, 0.75, 0.2612], ["P", 0.125, 0.375, 0.2177], ["P", 0.375, 0.125, 0.2177], ["P", 0.125, 0.875, 0.2177], ["P", 0.375, 0.625, 0.2177], ["P", 0.625, 0.375, 0.2177], ["P", 0.875, 0.125, 0.2177], ["P", 0.625, 0.875, 0.2177], ["P", 0.875, 0.625, 0.2177], ["Ga", 0.0, 0.25, 0.1741], ["Ga", 0.25, 0.0, 0.1741], ["Ga", 0.0, 0.75, 0.1741], ["Ga", 0.25, 0.5, 0.1741], ["Ga", 0.5, 0.25, 0.1741], ["Ga", 0.75, 0.0, 0.1741], ["Ga", 0.5, 0.75, 0.1741], ["Ga", 0.75, 0.5, 0.1741], ["P", 0.125, 0.125, 0.1306], ["P", 0.375, 0.375, 0.1306], ["P", 0.125, 0.625, 0.1306], ["P", 0.375, 0.875, 0.1306], ["P", 0.625, 0.125, 0.1306], ["P", 0.875, 0.375, 0.1306], ["P", 0.625, 0.625, 0.1306], ["P", 0.875, 0.875, 0.1306], ["Ga", 0.0014, 0.9959, 0.0871], ["Ga", 0.2554, 0.2474, 0.0875], ["Ga", 0.0063, 0.4942, 0.0862], ["Ga", 0.2564, 0.7445, 0.0866], ["Ga", 0.5002, 0.0003, 0.0874], ["Ga", 0.7542, 0.2491, 0.0883], ["Ga", 0.4994, 0.5031, 0.0858], ["Ga", 0.7466, 0.7548, 0.087], ["P", 0.1312, 0.3593, 0.0419], ["P", 0.3833, 0.1302, 0.0431], ["P", 0.1307, 0.8699, 0.045], ["P", 0.3839, 0.6275, 0.0388], ["P", 0.6265, 0.3718, 0.0424], ["P", 0.8811, 0.1286, 0.0454], ["P", 0.6186, 0.8755, 0.0439], ["P", 0.8843, 0.6371, 0.0451], ["Ga", 0.0285, 0.2103, 0.9976], ["Ga", 0.259, 0.9943, 0.0036], ["Ga", 0.0402, 0.7237, 0.0003], ["Ga", 0.254, 0.4927, 0.0023], ["Ga", 0.5308, 0.2244, 0.9979], ["Ga", 0.7406, 0.0131, 0.0067], ["Ga", 0.4761, 0.7879, 0.9931], ["Ga", 0.7873, 0.4783, 0.0141], ["O", 0.4967, 0.2671, 0.942], ["O", 0.3614, 0.4603, 0.6945], ["O", 0.072, 0.3147, 0.7772], ["O", 0.7812, 0.6971, 0.5855], ["Si", 0.5137, 0.8657, 0.6138], ["O", 0.6964, 0.8402, 0.4878], ["Hf", 0.1417, 0.5077, 0.6052], ["O", 0.8789, 0.1024, 0.7803], ["O", 0.2538, 0.6158, 0.634], ["O", 0.5724, 0.735, 0.9495], ["Hf", 0.1144, 0.2514, 0.5249], ["O", 0.628, 0.4361, 0.725], ["O", 0.4194, 0.6098, 0.5154], ["O", 0.6135, 0.6342, 0.4615], ["O", 0.7818, 0.3779, 0.9096], ["O", 0.031, 0.1604, 0.8503], ["O", 0.416, 0.8621, 0.4686], ["O", 0.4773, 0.7379, 0.7912], ["O", 0.3179, 0.6969, 0.7073], ["Hf", 0.4886, 0.3416, 0.7043], ["O", 0.3927, 0.8159, 0.6388], ["O", 0.2648, 0.7115, 0.92], ["O", 0.1631, 0.7344, 0.481], ["O", 0.3348, 0.539, 0.7741], ["O", 0.2191, 0.243, 0.8928], ["O", 0.6277, 0.1624, 0.786], ["O", 0.3718, 0.9055, 0.9759], ["O", 0.0174, 0.4475, 0.9056], ["Hf", 0.5978, 0.1274, 0.9051], ["O", 0.2594, 0.8543, 0.7705], ["Hf", 0.3352, 0.4487, 0.5222], ["O", 0.6074, 0.9478, 0.9056], ["Hf", 0.6681, 0.7426, 0.8037], ["O", 0.8051, 0.6484, 0.7739], ["O", 0.4359, 0.974, 0.8081], ["Si", 0.7021, 0.2287, 0.8241], ["O", 0.5257, 0.2453, 0.6529], ["O", 0.6606, 0.2697, 0.5188], ["O", 0.0381, 0.0433, 0.636], ["O", 0.248, 0.4867, 0.8612], ["O", 0.8739, 0.9085, 0.6122], ["Hf", 0.7046, 0.0346, 0.7363], ["O", 0.147, 0.8177, 0.6616], ["O", 0.0491, 0.7264, 0.7746], ["O", 0.6705, 0.89, 0.7686], ["O", 0.8626, 0.752, 0.6673], ["O", 0.4735, 0.1375, 0.4873], ["Si", 0.8799, 0.6033, 0.5647], ["O", 0.1184, 0.3521, 0.6475], ["Hf", 0.0648, 0.1195, 0.7649], ["Hf", 0.8298, 0.3301, 0.5218], ["Hf", 0.5221, 0.7529, 0.507], ["O", 0.4784, 0.3905, 0.4768], ["O", 0.2904, 0.4421, 0.9454], ["Hf", 0.4164, 0.5791, 0.8273], ["O", 0.9591, 0.668, 0.5265], ["O", 0.8311, 0.3389, 0.4567], ["Si", 0.6385, 0.8023, 0.9099], ["O", 0.4955, 0.4931, 0.8815], ["Hf", 0.0603, 0.3733, 0.7125], ["O", 0.8303, 0.5767, 0.8525], ["Hf", 0.1689, 0.1688, 0.6391], ["Hf", 0.1754, 0.3046, 0.8317], ["Si", 0.4817, 0.1032, 0.6568], ["Hf", 0.989, 0.001, 0.5711], ["Si", 0.9161, 0.3671, 0.9307], ["O", 0.7877, 0.7916, 0.9161], ["O", 0.8985, 0.4053, 0.981], ["Hf", 0.903, 0.0167, 0.8375], ["O", 0.8009, 0.4891, 0.5473], ["Si", 0.7881, 0.9632, 0.4867], ["O", 0.1976, 0.9412, 0.8907], ["Hf", 0.6826, 0.4726, 0.865], ["Si", 0.1018, 0.7212, 0.5276], ["Si", 0.2919, 0.5595, 0.7244], ["Si", 0.9001, 0.8696, 0.9355], ["Hf", 0.4189, 0.1565, 0.8034], ["O", 0.6462, 0.1173, 0.9724], ["O", 0.3217, 0.7675, 0.8444], ["O", 0.9485, 0.9768, 0.9015], ["O", 0.5161, 0.8227, 0.5642], ["O", 0.7526, 0.1228, 0.8582], ["O", 0.8417, 0.9957, 0.5328], ["O", 0.4442, 0.1442, 0.8738], ["O", 0.0089, 0.3972, 0.5003], ["O", 0.0991, 0.1867, 0.7064], ["O", 0.0612, 0.9485, 0.8085], ["O", 0.1477, 0.5248, 0.722], ["Hf", 0.1102, 0.097, 0.9068], ["O", 0.1258, 0.5881, 0.9809], ["O", 0.7099, 0.0747, 0.4629], ["O", 0.1441, 0.0935, 0.9731], ["O", 0.0715, 0.948, 0.7308], ["O", 0.9439, 0.2075, 0.5485], ["O", 0.2458, 0.3287, 0.4834], ["O", 0.5586, 0.0533, 0.6988], ["O", 0.085, 0.8566, 0.5513], ["O", 0.0917, 0.7147, 0.8668], ["O", 0.8902, 0.4141, 0.7211], ["O", 0.6017, 0.5448, 0.8084], ["Si", 0.7842, 0.7913, 0.6255], ["O", 0.2282, 0.1462, 0.7995], ["Hf", 0.9439, 0.6953, 0.8263], ["O", 0.3624, 0.323, 0.8288], ["Si", 0.1119, 0.8577, 0.7698], ["O", 0.7772, 0.3533, 0.8114], ["O", 0.9025, 0.9168, 0.4576], ["O", 0.1081, 0.1338, 0.4674], ["O", 0.6089, 0.2936, 0.8589], ["O", 0.9711, 0.5564, 0.6024], ["Hf", 0.7652, 0.4734, 0.7601], ["Hf", 0.9774, 0.8976, 0.6728], ["Hf", 0.388, 0.3399, 0.896], ["O", 0.9784, 0.2285, 0.9394], ["O", 0.1809, 0.61, 0.5506], ["O", 0.4203, 0.236, 0.7472], ["O", 0.2029, 0.376, 0.5643], ["O", 0.8624, 0.9358, 0.9788], ["O", 0.6419, 0.8219, 0.6363], ["O", 0.611, 0.7272, 0.8659], ["Hf", 0.1648, 0.5572, 0.9151], ["O", 0.3299, 0.1142, 0.6594], ["O", 0.436, 0.3174, 0.5479], ["Si", 0.2748, 0.7439, 0.6594], ["O", 0.8409, 0.9977, 0.7002], ["Si", 0.2152, 0.7968, 0.8823], ["O", 0.01, 0.7765, 0.9463], ["Si", 0.3757, 0.8442, 0.8015], ["Si", 0.5171, 0.2672, 0.5076], ["O", 0.1519, 0.1291, 0.5734], ["O", 0.8353, 0.8389, 0.8304], ["O", 0.5117, 0.0146, 0.6166]]}, "structure_after_r2scan": {"lattice_angstrom": [[10.9, 0.0, 0.0], [0.0, 10.9, 0.0], [0.0, 0.0, 31.296]], "sites_fractional": [["Ga", 0.0143, 0.0181, 0.4348], ["Ga", 0.2247, 0.2303, 0.4341], ["Ga", 0.9707, 0.4487, 0.4403], ["Ga", 0.2676, 0.778, 0.4424], ["Ga", 0.5023, 0.0121, 0.4441], ["Ga", 0.7444, 0.217, 0.4269], ["Ga", 0.5247, 0.5026, 0.4341], ["Ga", 0.7217, 0.7403, 0.4351], ["P", 0.1175, 0.3718, 0.3917], ["P", 0.3723, 0.1222, 0.3944], ["P", 0.1361, 0.8824, 0.3942], ["P", 0.3707, 0.6217, 0.3977], ["P", 0.6261, 0.3648, 0.3891], ["P", 0.8851, 0.1179, 0.3852], ["P", 0.6152, 0.8792, 0.3912], ["P", 0.8763, 0.6202, 0.4007], ["Ga", 0.0004, 0.2517, 0.3456], ["Ga", 0.2523, 0.0016, 0.3478], ["Ga", 0.0018, 0.7498, 0.3528], ["Ga", 0.2489, 0.5018, 0.3502], ["Ga", 0.4933, 0.2471, 0.348], ["Ga", 0.7472, 0.9938, 0.3474], ["Ga", 0.4945, 0.7467, 0.3499], ["Ga", 0.7547, 0.5005, 0.3499], ["P", 0.125, 0.125, 0.3048], ["P", 0.375, 0.375, 0.3048], ["P", 0.125, 0.625, 0.3048], ["P", 0.375, 0.875, 0.3048], ["P", 0.625, 0.125, 0.3048], ["P", 0.875, 0.375, 0.3048], ["P", 0.625, 0.625, 0.3048], ["P", 0.875, 0.875, 0.3048], ["Ga", 0.0, 0.0, 0.2612], ["Ga", 0.25, 0.25, 0.2612], ["Ga", 0.0, 0.5, 0.2612], ["Ga", 0.25, 0.75, 0.2612], ["Ga", 0.5, 0.0, 0.2612], ["Ga", 0.75, 0.25, 0.2612], ["Ga", 0.5, 0.5, 0.2612], ["Ga", 0.75, 0.75, 0.2612], ["P", 0.125, 0.375, 0.2177], ["P", 0.375, 0.125, 0.2177], ["P", 0.125, 0.875, 0.2177], ["P", 0.375, 0.625, 0.2177], ["P", 0.625, 0.375, 0.2177], ["P", 0.875, 0.125, 0.2177], ["P", 0.625, 0.875, 0.2177], ["P", 0.875, 0.625, 0.2177], ["Ga", 0.0, 0.25, 0.1741], ["Ga", 0.25, 0.0, 0.1741], ["Ga", 0.0, 0.75, 0.1741], ["Ga", 0.25, 0.5, 0.1741], ["Ga", 0.5, 0.25, 0.1741], ["Ga", 0.75, 0.0, 0.1741], ["Ga", 0.5, 0.75, 0.1741], ["Ga", 0.75, 0.5, 0.1741], ["P", 0.125, 0.125, 0.1306], ["P", 0.375, 0.375, 0.1306], ["P", 0.125, 0.625, 0.1306], ["P", 0.375, 0.875, 0.1306], ["P", 0.625, 0.125, 0.1306], ["P", 0.875, 0.375, 0.1306], ["P", 0.625, 0.625, 0.1306], ["P", 0.875, 0.875, 0.1306], ["Ga", 0.9989, 0.9977, 0.0868], ["Ga", 0.2526, 0.2493, 0.0871], ["Ga", 0.0037, 0.4957, 0.0861], ["Ga", 0.2533, 0.7468, 0.0859], ["Ga", 0.4979, 0.0017, 0.087], ["Ga", 0.752, 0.2513, 0.088], ["Ga", 0.4974, 0.5048, 0.0855], ["Ga", 0.7443, 0.7565, 0.0869], ["P", 0.1256, 0.3603, 0.041], ["P", 0.3792, 0.1313, 0.0422], ["P", 0.1258, 0.8716, 0.0437], ["P", 0.3799, 0.6289, 0.0381], ["P", 0.6232, 0.3732, 0.0419], ["P", 0.8767, 0.1293, 0.0445], ["P", 0.6144, 0.8758, 0.0428], ["P", 0.8811, 0.638, 0.045], ["Ga", 0.0222, 0.2116, 0.9964], ["Ga", 0.2539, 0.9966, 0.0021], ["Ga", 0.0311, 0.7265, 0.9989], ["Ga", 0.2468, 0.4957, 0.0014], ["Ga", 0.5261, 0.2273, 0.9969], ["Ga", 0.7345, 0.0153, 0.0053], ["Ga", 0.4692, 0.7902, 0.9921], ["Ga", 0.7814, 0.4822, 0.0127], ["O", 0.4877, 0.2717, 0.9413], ["O", 0.351, 0.4684, 0.695], ["O", 0.0562, 0.3221, 0.7768], ["O", 0.7634, 0.704, 0.5836], ["Si", 0.4955, 0.8691, 0.6123], ["O", 0.6865, 0.8409, 0.4867], ["Hf", 0.1233, 0.5254, 0.6005], ["O", 0.8619, 0.1082, 0.7798], ["O", 0.2318, 0.6157, 0.6372], ["O", 0.5613, 0.7364, 0.9474], ["Hf", 0.1091, 0.2638, 0.5234], ["O", 0.6164, 0.4331, 0.723], ["O", 0.4092, 0.6067, 0.5134], ["O", 0.6066, 0.6333, 0.4602], ["O", 0.7713, 0.3743, 0.9062], ["O", 0.0159, 0.1635, 0.8494], ["O", 0.4128, 0.8589, 0.467], ["O", 0.4617, 0.7437, 0.789], ["O", 0.3011, 0.705, 0.7074], ["Hf", 0.4736, 0.3442, 0.7029], ["O", 0.3767, 0.814, 0.637], ["O", 0.2472, 0.7154, 0.9171], ["O", 0.1497, 0.7491, 0.4819], ["O", 0.3223, 0.5468, 0.7742], ["O", 0.2054, 0.2463, 0.8919], ["O", 0.6125, 0.1622, 0.784], ["O", 0.3651, 0.907, 0.9739], ["O", 0.0064, 0.4464, 0.9018], ["Hf", 0.5854, 0.131, 0.9041], ["O", 0.2428, 0.8617, 0.7688], ["Hf", 0.3498, 0.4368, 0.5213], ["O", 0.5948, 0.952, 0.9045], ["Hf", 0.6518, 0.7489, 0.8011], ["O", 0.7878, 0.6559, 0.7705], ["O", 0.4196, 0.9794, 0.8063], ["Si", 0.6891, 0.2279, 0.8216], ["O", 0.5067, 0.251, 0.65], ["O", 0.6682, 0.2642, 0.5098], ["O", 0.016, 0.0583, 0.6341], ["O", 0.2339, 0.4929, 0.8603], ["O", 0.8543, 0.9196, 0.609], ["Hf", 0.687, 0.04, 0.7344], ["O", 0.1323, 0.8276, 0.6596], ["O", 0.0303, 0.7361, 0.7708], ["O", 0.6534, 0.892, 0.7641], ["O", 0.8504, 0.7618, 0.6638], ["O", 0.4703, 0.1299, 0.4863], ["Si", 0.8589, 0.615, 0.5589], ["O", 0.1012, 0.3642, 0.6459], ["Hf", 0.0485, 0.1289, 0.7648], ["Hf", 0.8265, 0.3475, 0.5173], ["Hf", 0.5139, 0.7518, 0.5063], ["O", 0.4806, 0.3815, 0.4739], ["O", 0.2783, 0.4456, 0.9439], ["Hf", 0.4034, 0.586, 0.8274], ["O", 0.9374, 0.6938, 0.5238], ["O", 0.8351, 0.3424, 0.4527], ["Si", 0.6245, 0.8063, 0.9079], ["O", 0.4843, 0.4942, 0.8799], ["Hf", 0.045, 0.3832, 0.7114], ["O", 0.8152, 0.5759, 0.8474], ["Hf", 0.1499, 0.1814, 0.6401], ["Hf", 0.1595, 0.3125, 0.832], ["Si", 0.4626, 0.1089, 0.6548], ["Hf", 0.9605, 0.028, 0.5697], ["Si", 0.9052, 0.3681, 0.9282], ["O", 0.7742, 0.7936, 0.9128], ["O", 0.8893, 0.4144, 0.9774], ["Hf", 0.8885, 0.0195, 0.8367], ["O", 0.7774, 0.5121, 0.5346], ["Si", 0.7738, 0.967, 0.4855], ["O", 0.1836, 0.9457, 0.8882], ["Hf", 0.6695, 0.4704, 0.8624], ["Si", 0.0772, 0.7538, 0.5271], ["Si", 0.279, 0.5666, 0.7246], ["Si", 0.8877, 0.8676, 0.9335], ["Hf", 0.4022, 0.1624, 0.8031], ["O", 0.6398, 0.1201, 0.9711], ["O", 0.3058, 0.7722, 0.8421], ["O", 0.9362, 0.9765, 0.9], ["O", 0.4999, 0.8248, 0.5627], ["O", 0.7375, 0.1236, 0.8564], ["O", 0.8118, 0.0157, 0.5313], ["O", 0.4302, 0.1484, 0.8739], ["O", 0.0061, 0.4104, 0.4981], ["O", 0.0819, 0.1965, 0.7058], ["O", 0.0458, 0.9568, 0.806], ["O", 0.1352, 0.5306, 0.7232], ["Hf", 0.0973, 0.1002, 0.9059], ["O", 0.1179, 0.5903, 0.9802], ["O", 0.6924, 0.0674, 0.4562], ["O", 0.1366, 0.0954, 0.9714], ["O", 0.0561, 0.9583, 0.7285], ["O", 0.934, 0.2196, 0.5449], ["O", 0.2485, 0.3263, 0.4828], ["O", 0.5418, 0.0599, 0.6962], ["O", 0.0577, 0.8959, 0.5442], ["O", 0.0738, 0.7242, 0.8627], ["O", 0.8759, 0.425, 0.7202], ["O", 0.5878, 0.5493, 0.8066], ["Si", 0.768, 0.8007, 0.623], ["O", 0.2129, 0.1543, 0.7987], ["Hf", 0.9272, 0.6994, 0.8225], ["O", 0.3472, 0.3279, 0.8287], ["Si", 0.0956, 0.8663, 0.7672], ["O", 0.7619, 0.3537, 0.8086], ["O", 0.8947, 0.9235, 0.4592], ["O", 0.1028, 0.1409, 0.4672], ["O", 0.594, 0.2939, 0.8556], ["O", 0.9451, 0.5431, 0.593], ["Hf", 0.7483, 0.4792, 0.7593], ["Hf", 0.9622, 0.9094, 0.6704], ["Hf", 0.3752, 0.3421, 0.8959], ["O", 0.9666, 0.2301, 0.9383], ["O", 0.1477, 0.6642, 0.5599], ["O", 0.4062, 0.2413, 0.7467], ["O", 0.2009, 0.4029, 0.5594], ["O", 0.8524, 0.9325, 0.9772], ["O", 0.6257, 0.8294, 0.6345], ["O", 0.5922, 0.7361, 0.8632], ["Hf", 0.1504, 0.5602, 0.9148], ["O", 0.3116, 0.1222, 0.6586], ["O", 0.4505, 0.3078, 0.5469], ["Si", 0.2574, 0.7482, 0.6592], ["O", 0.8254, 0.0071, 0.6983], ["Si", 0.1977, 0.8011, 0.8795], ["O", 0.9957, 0.7709, 0.944], ["Si", 0.3599, 0.8493, 0.7995], ["Si", 0.5222, 0.2574, 0.5044], ["O", 0.1392, 0.1547, 0.5744], ["O", 0.8192, 0.8434, 0.8276], ["O", 0.4889, 0.0181, 0.6147]]}, "definitions": "The barrier for holes is the channel's valence edge less the insulator's, and that for electrons is the insulator's conduction edge less the channel's. By our own rule, the glass's valence edge passes over one filled level for every 20 anions, which in oxides usually puts it 0.2 to 0.7 eV under the highest, and with nitrogen can put it further. Its conduction edge passes over up to as many empty levels that are spread over fewer than ten atoms.", "run_times": ["r²SCAN and HSE06 on the channel's crystal in our DFT code (8 atoms): 15 s on 16 vCPUs (AMD EPYC).", "melt, quench and vibrations of the glass with PET-MAD, 6 runs (105 atoms): 1,187 to 1,259 s each on 4 vCPUs (Intel Xeon).", "r²SCAN relaxation of the glass in our DFT code, 6 runs (105 atoms): 178 to 429 s each on 16 vCPUs (AMD EPYC, Intel Xeon).", "levels of the glass in our DFT code, once with HSE06 and twice with dielectric-dependent PBE0, 6 runs (105 atoms): 356 to 573 s each on 16 vCPUs (AMD EPYC, Intel Xeon).", "melt and quench of the insulator on the channel with PET-MAD, 10 runs (220 atoms): 977 to 1,707 s each on 16 vCPUs (AMD EPYC).", "r²SCAN relaxation of the stack in our DFT code, 10 runs (220 atoms): 236 to 488 s each on 16 vCPUs (Intel Xeon)."]}